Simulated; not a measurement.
{"formula": "VNi9Ga2", "space_group": "P4/mmm", "property": "magnetic ordering temperature, exchange couplings and magnons", "method": {"name": "r²SCAN linear response, with a classical Monte Carlo", "program": "The DFT code and UppASD 6.0.2"}, "notes": ["The spins are turned slightly, with all the electrons free to relax, and the energy is mapped on E = −Σ J e·e over pairs of unit vectors, so a positive J favours parallel spins.", "The Curie–Weiss temperature is much rougher than an ordering temperature, and can have the wrong sign where couplings compete.", "A coupling's neighbours are the number of such pairs that an atom of its first site has, on average.", "An element's sites are numbered as they come in the structure."], "caution": "Some of these results are doubtful; see the notes after them.", "values": {"curie_temperature_K": 51, "mean_field_temperature_K": 73, "curie_weiss_temperature_K": 52, "model_keeps_the_order": true, "magnon_bandwidth_meV": 311, "spin_wave_stiffness_meV_Å2": 386, "exchange_stiffness_pJ_per_m": 1.0, "mean_spins_with_what_they_induce_μB": {"V": 0.15, "Ni2": 0.22, "Ni3": 0.21}, "chief_couplings": [{"pair": "Ni2–Ni2", "distance_Å": 2.5, "neighbours": 4, "spins": "parallel", "J_meV": 2.8}, {"pair": "Ni2–Ni2", "distance_Å": 3.54, "neighbours": 2, "spins": "parallel", "J_meV": 0.23}, {"pair": "Ni2–Ni2", "distance_Å": 3.54, "neighbours": 2, "spins": "parallel", "J_meV": -0.21}, {"pair": "Ni2–Ni2", "distance_Å": 5.0, "neighbours": 4, "spins": "parallel", "J_meV": 0.27}, {"pair": "Ni2–Ni3", "distance_Å": 2.5, "neighbours": 4, "spins": "parallel", "J_meV": 2.41}, {"pair": "Ni2–Ni3", "distance_Å": 4.33, "neighbours": 8, "spins": "parallel", "J_meV": -0.1}, {"pair": "Ni2–Ni3", "distance_Å": 5.59, "neighbours": 4, "spins": "parallel", "J_meV": 0.24}, {"pair": "V–V", "distance_Å": 3.54, "neighbours": 4, "spins": "parallel", "J_meV": 0.0}, {"pair": "Ni3–Ni3", "distance_Å": 3.54, "neighbours": 1, "spins": "parallel", "J_meV": -0.36}, {"pair": "Ni3–Ni3", "distance_Å": 3.54, "neighbours": 4, "spins": "parallel", "J_meV": 0.09}, {"pair": "V–Ni3", "distance_Å": 4.3, "neighbours": 8, "spins": "opposed", "J_meV": -0.28}]}, "structure": {"cell": {"a": 3.535, "c": 10.528}, "sites": [["V", "1a", 0, 0, 0], ["Ni", "1c", 0.5, 0.5, 0], ["Ni", "2e", 0, 0.5, 0.5], ["Ni", "2h", 0.5, 0.5, 0.3321], ["Ni", "4i", 0, 0.5, 0.1623], ["Ga", "2g", 0, 0, 0.3342]], "relaxed_in": "r²SCAN", "starting_structure": "a calculated one, made by putting other elements into a structure from the Materials Project or the Crystallography Open Database and relaxing it with the learned potential PET-OMat"}, "ground_state": {"method": "r²SCAN", "program": "dft", "energy_above_hull_meV_per_atom": 0, "magnetic_order": "ferrimagnetic", "kind_of_order_is_decided_in_this_method": false}, "notes_on_the_results": {"notes": ["No d or f shell in it has a moment of over 0.25 μB, so the model takes the atoms with the largest moments for its spins. Such moments needn't act as rigid spins, so its temperatures may be far off.", "In this calculation it is a metal. The spins of V are given the atoms' own moments, by Hirshfeld's partitioning, since the DFT code's figure for the moment that turns with each is much smaller, or of the other sign. The magnons depend on that choice, and are rough.", "All of one atom's couplings add up to: V +5.69, Ni2 +23.5, Ni3 +13.7 meV. In such a sum each counts as positive where it favours this order. The model fades them out between 12 and 24 Å, and each sum is of the faded ones, though the chief couplings are given whole. In the model, parallel spins lie 2.4 meV per spin above this order, with the structure held.", "In the model this order is stable against every small turn, so no spiral, canting or other order lies lower.", "Moments this small change their size as they turn, which the model leaves out, so the temperatures may be wrong by a factor of two or more. In a ferrimagnet the Curie–Weiss temperature describes only the susceptibility far above the transition, and says little about the transition itself.", "The magnons are from linear spin-wave theory without anisotropy. Their stiffness is the geometric mean of three principal values that run from 330 to 520 meV Å². The stiffness is for the crystal's own net moment, which is 1.22 times the sum of the model's spins. The higher magnons would be broadened by the electrons' spin flips. The model holds these small moments at a fixed size, so its magnons may be far off.", "The response is on a k-mesh of 980 points, with a smearing of 0.1 eV.", "A metal's distant couplings converge slowly. In our test on 142 metals of up to 16 atoms, by the force theorem, a k-mesh 1.5 times as fine, with the couplings faded out by 36 Å, changed the mean-field temperature by a median 1%. It changed those stiffnesses and magnon speeds that we would give as values by a median 3%, and one in ten by over 14%, and it reversed the order's stability against small turns in 9 of the metals.", "The remaining notes are on the crystal's structure and ground state.", "The magnetic order is undecided, since the lowest states are too close to rank with confidence. DFT often gives a metal weak moments that the real one lacks, so this one's may not be real."]}, "run_times": {"this_property": ["r²SCAN single point (12 atoms, 128 k-points, spin-polarised, light settings): 14 s on 4 vCPUs (AMD EPYC).", "r²SCAN single point with exchange couplings (12 atoms, 980 k-points, spin-polarised): 6.1 min on 16 vCPUs (Intel Xeon).", "UppASD, classical Heisenberg Monte Carlo temperature scan with the model's ground state and spin waves (5 spins and 5,570 couplings per cell, supercells of some thousands of spins): 4.9 min on 4 vCPUs (AMD EPYC).", "Together these used 2.0 vCPU-hours."]}}